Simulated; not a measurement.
{"formula": "Fr2NaAlF6", "space_group": "R-3m", "property": "refractive index and optical absorption", "method": {"name": "r²SCAN with spin–orbit coupling, by independent particles, with the shift that would give HSE06's gap without the coupling, and without excitons, local fields or phonons", "program": "dft", "known_error": "In our tests it missed 15 measured gaps of compounds of Tl, Pb or Bi by 0.4 eV on average, mostly too low, and eight refractive indices were 4% too high."}, "notes": ["Each transition is smeared by 0.1 eV, which limits how well an onset is placed.", "The onsets rest on HSE06's gap, which is too narrow in such halides, and leave out excitons, which lower a real edge and so take back part of that error. In our tests on five, that gap lay from 1.5 eV under the measured edge of absorption to 0.3 above it.", "The remaining notes are on the crystal's structure and ground state.", "Nearly all the compounds of Fr from which the hull is built are copies of like elements' compounds, so a missing competing phase is likelier than usual.", "The gap of a halide in r²SCAN is typically 25 to 35% too narrow, by our tests.", "With spin–orbit coupling a gap in r²SCAN is usually too narrow, so it needn't be nearer the real one than the gap without."], "values": {"refractive_index_at_long_wavelengths": 1.52, "electronic_permittivity": 2.32, "refractive_index_at_589_nm": 1.53, "birefringence_at_long_wavelengths": 0.001, "birefringence_at_589_nm": 0.001, "abbe_number": 87, "onset_of_direct_absorption_at_1_per_μm_eV": 8.22, "onset_above_band_gap_eV": 0.11, "onset_of_direct_absorption_at_10_per_μm_eV": 9.14, "direct_absorption_at_589_nm_per_μm": 0, "efficiency_of_an_ideal_solar_cell_0.5_μm_thick_by_direct_absorption_percent": 0.0}, "structure": {"cell": {"a": 6.284, "c": 30.042}, "sites": [["Fr", "6c", 0, 0, 0.1282], ["Fr", "6c", 0, 0, 0.2808], ["Na", "6c", 0, 0, 0.4021], ["Al", "3a", 0, 0, 0], ["Al", "3b", 0, 0, 0.5], ["F", "18h", 0.1338, 0.8662, 0.4637], ["F", "18h", 0.1392, 0.8608, 0.0346]], "relaxed_in": "r²SCAN", "starting_structure": "a guess, made by putting other elements into another crystal's structure, with its cell estimated from like compounds, by learned potentials and a fit to DFT's volumes"}, "ground_state": {"method": "r²SCAN", "program": "dft", "energy_above_hull_meV_per_atom": 0, "magnetic_order": "none"}, "notes_on_the_results": {"notes": ["Every transition is moved up by 1.10 eV, which without the coupling would make the least direct gap 8.49 eV, as in HSE06. The coupling narrows r²SCAN's least direct gap by 0.38 eV, to 7.01 eV, which the shift makes 8.11 eV. It narrows r²SCAN's band gap by 0.30 eV, and the same change turns the 8.40 eV in HSE06 into 8.11 eV.", "Some polarisation reaches 1 per μm at 8.18 eV, and at 8.29 eV all of them do, a spread of 0.12 eV. By axis, it is first reached at 8.18 eV across c and 8.29 eV along c.", "Up to 15 eV, the mean ε₂, smoothed by 0.1 eV, has a peak of 2.9 at 12.4 eV.", "Without the coupling, by the same functional and shift, absorption would reach 1 per μm at 8.55 eV, which is 0.15 eV above its band gap of 8.40 eV; the spread between polarisations would be 0.13 eV; the index at 589 nm would be 1.53; the Abbe number would be 91.8; a film's efficiency would be 0.0%.", "HSE06's own gap with the coupling is 7.89 eV, where this spectrum takes 8.11."]}, "run_times": {"this_property": ["r²SCAN single point (20 atoms, 32 k-points): 16 s on 4 vCPUs (Intel Xeon).", "HSE06 single point with band energies (20 atoms, 25 k-points, bands at 4 k-points): 23 s on 32 vCPUs (Intel Xeon).", "r²SCAN+SOC single point with band energies (20 atoms, 32 k-points, with a search for the band edges over many further k-points): 2.3 min on 16 vCPUs (Intel Xeon).", "r²SCAN+SOC single point with independent-particle optics (20 atoms, 108 k-points, 2,916-point k-mesh for the optics, 158 empty bands): 56 min on 32 vCPUs (Intel Xeon).", "r²SCAN single point with independent-particle optics (20 atoms, 108 k-points, 2,916-point k-mesh for the optics, 79 empty bands): 4.2 min on 16 vCPUs (Intel Xeon).", "r²SCAN single point with independent-particle optics (20 atoms, 49 k-points, 79 empty bands, k·p interpolation between the k-points): 7.7 min on 4 vCPUs (Intel Xeon).", "Together these used 33 vCPU-hours."]}}